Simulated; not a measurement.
{"series": "Capture at the levels of Rh_Hf in monoclinic HfO₂", "what_changes": "the charge", "about": "These values are gathered from the members' own records, and the series may have further members that aren't given here. A pair of members is compared in the methods that have both. The methods disagree on it if two put it in opposite orders, each by more than any stated margin, and it's otherwise too close to tell if one is within that margin. Signs are counted likewise. A percentage is null where the mean size is within the margin. Agreement between methods doesn't show that they're right.", "quantities": [{"quantity": "the level above the valence band, in eV", "methods_and_checks": ["DFT, in supercells of 120 to 224 sites, with the screened hybrid HSE06, r²SCAN with 1/ε∞ of exact exchange (DD-r²SCAN), the middle-range hybrid HISS and plain r²SCAN. Each has its own band edges and its own curves, along the line between the two charges' minima. A small v is a vacancy. HSE06's levels passed their lab check, missing 55 measured ones, mostly in Si, Ge and GaN, by 0.13 eV on average (10% of the gap), while HISS's and r²SCAN's failed it. HSE06's differences within a host missed by 0.14 eV, nearly their own mean size, its only three in oxides were about 0.4 eV too shallow, and no gate oxide or silicon nitride was checked."], "members": [{"member": "(+2/+1)", "note": "Its own record has further notes. It's outside the gap in r²SCAN. The search for starts, in HSE06 or r²SCAN, met a state well under its own lowest Rh_Hf(+2), at this charge or another, in which the host had rearranged further or another defect had formed. That state wasn't taken as a start.", "DD-r²SCAN": 0.81, "HISS": 0.8}, {"member": "(+1/0)", "note": "Its own record has further notes.", "HSE06": 0.9, "DD-r²SCAN": 1.25, "HISS": 1.07, "r²SCAN": 0.55}, {"member": "(0/-1)", "HSE06": 1.8, "DD-r²SCAN": 2.19, "HISS": 2.13, "r²SCAN": 1.33}, {"member": "(-1/-2)", "note": "Its own record has further notes.", "HSE06": 4.18, "DD-r²SCAN": 4.51, "HISS": 4.66, "r²SCAN": 3.49}, {"member": "(-4/-5)", "note": "-4 is never the stable charge.", "HSE06": 5.06, "DD-r²SCAN": 5.66, "HISS": 5.99, "r²SCAN": 4.15}]}, {"quantity": "the mean of the two charges' relaxation energies, in eV", "methods_and_checks": ["DFT, in supercells of 120 to 224 sites, with the screened hybrid HSE06, r²SCAN with 1/ε∞ of exact exchange (DD-r²SCAN), the middle-range hybrid HISS and plain r²SCAN. Each has its own band edges and its own curves, along the line between the two charges' minima. A small v is a vacancy. These missed their lab check: 20 in HSE06, mostly in GaN, were too large by 0.17 eV on average (53% of their mean), as an offset and not a factor, though changes within a host were good to 28%."], "members": [{"member": "(+2/+1)", "note": "Its own record has further notes. HSE06's, DD-r²SCAN's and r²SCAN's rest on an extended curve.", "HSE06": 1.05, "DD-r²SCAN": 1.17, "HISS": 1.28, "r²SCAN": 0.5}, {"member": "(+1/0)", "note": "Its own record has further notes.", "HSE06": 0.78, "DD-r²SCAN": 0.84, "HISS": 0.92, "r²SCAN": 0.63}, {"member": "(0/-1)", "HSE06": 0.81, "DD-r²SCAN": 0.83, "HISS": 0.87, "r²SCAN": 0.77}, {"member": "(-1/-2)", "note": "Its own record has further notes.", "HSE06": 1.37, "DD-r²SCAN": 1.4, "HISS": 1.5, "r²SCAN": 1.22}, {"member": "(-4/-5)", "note": "-4 is never the stable charge.", "HSE06": 1.18, "DD-r²SCAN": 1.25, "HISS": 1.26, "r²SCAN": 1.11}], "agreement": {"margin": 0.03, "all methods": {"on_each_member's_sign": {"disagree": 0}, "on_each_pair's_order": {"agree": 6, "disagree": 3}}, "DD-r²SCAN against HSE06": {"on_each_member's_sign": {"disagree": 0}, "on_each_pair's_order": {"agree": 9, "disagree": 0}, "mean_difference": 0.06, "mean_absolute_difference_as_percent_of_the_mean_size": 5.8, "mean_absolute_difference_in_changes_between_members_as_percent_of_their_mean_size": 15.5}, "HISS against HSE06": {"on_each_member's_sign": {"disagree": 0}, "on_each_pair's_order": {"agree": 8, "disagree": 0}, "mean_difference": 0.128, "mean_absolute_difference_as_percent_of_the_mean_size": 12.3, "mean_absolute_difference_in_changes_between_members_as_percent_of_their_mean_size": 25.8}, "r²SCAN against HSE06": {"on_each_member's_sign": {"disagree": 0}, "on_each_pair's_order": {"agree": 7}, "mean_difference": -0.192, "mean_absolute_difference_as_percent_of_the_mean_size": 18.5, "mean_absolute_difference_in_changes_between_members_as_percent_of_their_mean_size": 71.0}}}, {"quantity": "the classical barrier to capturing an electron, in eV, where the level is in the gap and the curves give one under 2.5", "methods_and_checks": ["DFT, in supercells of 120 to 224 sites, with the screened hybrid HSE06, r²SCAN with 1/ε∞ of exact exchange (DD-r²SCAN), the middle-range hybrid HISS and plain r²SCAN. Each has its own band edges and its own curves, along the line between the two charges' minima. A small v is a vacancy. These missed their lab check: half of 16 in HSE06 were 0.12 to 2.3 eV where the measured activation energy is under 0.09, so a high one doesn't show that the real capture is slow."], "members": [{"member": "(+2/+1)", "note": "Its own record has further notes. HSE06's is over 2.5."}, {"member": "(+1/0)", "note": "Its own record has further notes. HSE06's is over 2.5."}, {"member": "(0/-1)", "note": "HSE06's is over 2.5."}, {"member": "(-1/-2)", "note": "Its own record has further notes. HSE06's, HISS's and r²SCAN's rest on an extended curve.", "HSE06": 0.01, "HISS": 0.03, "r²SCAN": 0.0}, {"member": "(-4/-5)", "note": "-4 is never the stable charge.", "HSE06": 0.09, "DD-r²SCAN": 0.04}]}, {"quantity": "the classical barrier to capturing a hole, in eV, where the level is in the gap and the curves give one under 2.5", "methods_and_checks": ["DFT, in supercells of 120 to 224 sites, with the screened hybrid HSE06, r²SCAN with 1/ε∞ of exact exchange (DD-r²SCAN), the middle-range hybrid HISS and plain r²SCAN. Each has its own band edges and its own curves, along the line between the two charges' minima. A small v is a vacancy. These missed their lab check: half of 16 in HSE06 were 0.12 to 2.3 eV where the measured activation energy is under 0.09, so a high one doesn't show that the real capture is slow."], "members": [{"member": "(+2/+1)", "note": "Its own record has further notes. DD-r²SCAN's rests on an extended curve.", "DD-r²SCAN": 0.02, "HISS": 0.04}, {"member": "(+1/0)", "note": "Its own record has further notes. DD-r²SCAN's rests on an extended curve.", "HSE06": 0.01, "HISS": 0.02, "r²SCAN": 0.0}, {"member": "(0/-1)", "note": "HSE06's, DD-r²SCAN's, HISS's and r²SCAN's rest on an extended curve."}, {"member": "(-1/-2)", "note": "Its own record has further notes."}, {"member": "(-4/-5)", "note": "-4 is never the stable charge. HSE06's is over 2.5."}]}]}